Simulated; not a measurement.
{"series": "Knocking atoms off bare Si(100), with buckled dimers (p(2×2)), then modified (added F: 6 in the cell, or 5.1 per nm²), along the normal", "what_changes": "the kicked atoms", "about": "These values are gathered from the members' own records, and the series may have further members that aren't given here. A pair of members is compared in the methods that have both. The methods disagree on it if two put it in opposite orders, each by more than any stated margin, and it's otherwise too close to tell if one is within that margin. Signs are counted likewise. A percentage is null where the mean size is within the margin. Agreement between methods doesn't show that they're right.", "quantities": [{"quantity": "the least kick that takes it off, in eV", "methods_and_checks": ["Molecular dynamics in r²SCAN in VASP, on few k-points, with each threshold found to within 3%. Where surfaces are compared, each has one site, chosen for its few bonds to the host, and beside a foreign atom if any is. It needn't be the easiest site. A group's atoms all get the same velocity, and the threshold for a recoil of just one of them could be quite different. A sample was searched again in other functionals. Three thresholds in r²SCAN were checked against electron-beam damage. A threshold's largest part is the energy to free an atom, which was checked by 24 elements' cohesive energies, without zero-point or spin–orbit terms. In r²SCAN those are a mean of 0.36 eV (6%) off, and the differences between elements 0.51 eV (25%), of which 94% have the right sign. The three thresholds meet the marks that were set beforehand, but those differences miss theirs, of 20%, so a comparison between elemental solids is rough."], "members": [{"member": "F from atom 72, with 1 bond to Si", "r²SCAN": 6.78}, {"member": "SiF from atom 65, with 3 bonds to Si", "note": "After a weaker kick it comes back while moving fast sideways, and might then bounce off.", "r²SCAN": 8.03}]}, {"quantity": "the frozen removal energy, in eV", "methods_and_checks": ["In VASP, on few k-points. The energy to take the kicked atoms far away with every atom frozen, theirs and the slab's, as single points on the r²SCAN structure. The slab and the free atoms are each neutral, and each the lowest that a few starting spins led to. The other methods start from r²SCAN's electronic states, and only rVV10 has long-range dispersion. Nothing relaxes, so it's more than a desorption energy. It can't be measured."], "members": [{"member": "F from atom 72, with 1 bond to Si", "r²SCAN": 5.72, "r²SCAN+rVV10": 5.76, "PBEsol": 6.08, "RPBE": 5.5, "HSE06": 5.62}, {"member": "SiF from atom 65, with 3 bonds to Si", "r²SCAN": 6.16, "r²SCAN+rVV10": 6.32, "PBEsol": 6.02, "RPBE": 5.35, "HSE06": 6.23}], "agreement": {"margin": 0.1, "all methods": {"on_each_member's_sign": {"agree": 2, "disagree": 0}, "on_each_pair's_order": {"agree": 0, "disagree": 1}}, "r²SCAN+rVV10 against r²SCAN": {"on_each_member's_sign": {"agree": 2, "disagree": 0}, "on_each_pair's_order": {"agree": 1, "disagree": 0}, "mean_difference": 0.1, "mean_absolute_difference_as_percent_of_the_mean_size": 1.7, "mean_absolute_difference_in_changes_between_members_as_percent_of_their_mean_size": 27.3}, "PBEsol against r²SCAN": {"on_each_member's_sign": {"agree": 2, "disagree": 0}, "on_each_pair's_order": {"agree": 0, "disagree": 0, "too_close_to_tell": 1}, "mean_difference": 0.11, "mean_absolute_difference_as_percent_of_the_mean_size": 4.2, "mean_absolute_difference_in_changes_between_members_as_percent_of_their_mean_size": 113.6}, "RPBE against r²SCAN": {"on_each_member's_sign": {"agree": 2, "disagree": 0}, "on_each_pair's_order": {"agree": 0, "disagree": 1}, "mean_difference": -0.515, "mean_absolute_difference_as_percent_of_the_mean_size": 8.7, "mean_absolute_difference_in_changes_between_members_as_percent_of_their_mean_size": 134.1}, "HSE06 against r²SCAN": {"on_each_member's_sign": {"agree": 2, "disagree": 0}, "on_each_pair's_order": {"agree": 1, "disagree": 0}, "mean_difference": -0.015, "mean_absolute_difference_as_percent_of_the_mean_size": 1.4, "mean_absolute_difference_in_changes_between_members_as_percent_of_their_mean_size": 38.6}}}]}